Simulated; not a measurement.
{"formula": "BaY2O4", "space_group": "Fd-3m", "property": "infrared spectrum", "method": {"name": "r²SCAN, from the harmonic vibrations at Γ and the Born charges", "program": "dft", "known_error": "In our tests of r²SCAN on 200 measured infrared and Raman lines of 41 crystals, half of the frequencies were within 1.6% and nine in ten within 7%, soft ones worst, but no intensity was compared with a measurement."}, "notes": ["By symmetry, the optical modes are A1g + Eg + 3T2g, seen in Raman spectra alone; 4T1u, seen in infrared spectra alone; and 2A2u + 2Eu + T1g + 2T2u, seen in neither.", "Only a few kinds of bond are examined in naming a mode's motion, so it may also stretch others.", "The lines are at their harmonic, transverse frequencies. Stability away from Γ wasn't calculated. Intensities are areas, averaged over directions and for a mole of the formula as it's written. A relative one has the largest as 100, and is null where symmetry forbids the line. Only the main shares of the kinetic energy are given.", "The remaining notes are on the crystal's structure and ground state.", "The gap in r²SCAN is typically 20 to 30% too narrow, by our tests."], "caution": "Some of these results are doubtful; see the notes after them.", "structure": {"origin_choice": 2, "cell": {"a": 9.956}, "sites": [["Ba", "8a", 0.125, 0.125, 0.125], ["Y", "16d", 0.5, 0.5, 0.5], ["O", "32e", 0.2706, 0.2706, 0.2706]], "relaxed_in": "r²SCAN", "starting_structure": "a calculated one from the Open Quantum Materials Database"}, "values": {"infrared_active_lines": 4, "strongest_line_cm-1": 223, "its_intensity_km_per_mol": 2314, "total_intensity_km_per_mol": 5640, "highest_polar_longitudinal_frequency_cm-1": 553, "lines": [{"frequency_cm-1": 111, "symmetry": "T2g", "relative_intensity": null, "raman_active": true, "kinetic_energy": "Ba 97%"}, {"frequency_cm-1": 111, "symmetry": "T2u", "relative_intensity": null, "raman_active": false, "kinetic_energy": "Y 90%"}, {"frequency_cm-1": 113, "symmetry": "T1u", "relative_intensity": 2, "raman_active": false, "kinetic_energy": "Ba 54%, Y 37%"}, {"frequency_cm-1": 182, "symmetry": "Eu", "relative_intensity": null, "raman_active": false, "kinetic_energy": "Y 99%"}, {"frequency_cm-1": 223, "symmetry": "T1u", "relative_intensity": 100, "raman_active": false, "kinetic_energy": "Y 63%, O 32%", "motion": "stretches Y–O"}, {"frequency_cm-1": 257, "symmetry": "T2u", "relative_intensity": null, "raman_active": false, "kinetic_energy": "O 90%", "motion": "stretches Y–O"}, {"frequency_cm-1": 287, "symmetry": "T1u", "relative_intensity": 81, "raman_active": false, "kinetic_energy": "O 50%, Y 46%"}, {"frequency_cm-1": 300, "symmetry": "T1g", "relative_intensity": null, "raman_active": false, "kinetic_energy": "O 100%", "motion": "stretches Y–O"}, {"frequency_cm-1": 317, "symmetry": "A2u", "relative_intensity": null, "raman_active": false, "kinetic_energy": "Y 100%"}, {"frequency_cm-1": 341, "symmetry": "Eg", "relative_intensity": null, "raman_active": true, "kinetic_energy": "O 100%", "motion": "stretches Y–O"}, {"frequency_cm-1": 375, "symmetry": "Eu", "relative_intensity": null, "raman_active": false, "kinetic_energy": "O 99%", "motion": "stretches Y–O"}, {"frequency_cm-1": 382, "symmetry": "T2g", "relative_intensity": null, "raman_active": true, "kinetic_energy": "O 97%"}, {"frequency_cm-1": 392, "symmetry": "T1u", "relative_intensity": 61, "raman_active": false, "kinetic_energy": "O 92%"}, {"frequency_cm-1": 496, "symmetry": "T2g", "relative_intensity": null, "raman_active": true, "kinetic_energy": "O 100%", "motion": "stretches Y–O"}, {"frequency_cm-1": 511, "symmetry": "A2u", "relative_intensity": null, "raman_active": false, "kinetic_energy": "O 100%"}, {"frequency_cm-1": 565, "symmetry": "A1g", "relative_intensity": null, "raman_active": true, "kinetic_energy": "O 100%"}]}, "ground_state": {"method": "r²SCAN", "program": "dft", "energy_above_hull_meV_per_atom": 31, "magnetic_order": "none"}, "notes_on_the_results": {"notes": ["The second strongest line, at 287 cm⁻¹, is 81% as strong as the strongest, so a small error could make them change places.", "The Born charges, as means over directions and each element's atoms, are 2.71 for Ba, 3.64 for Y and −2.50 for O. A line's dipole needn't follow from the mean Born charges, since their principal values run from 3.05 to 4.82 for Y. A flat surface's strongest phonon polariton, at which the permittivity is −1, lies at 513 cm⁻¹.", "The remaining notes are on the crystal's structure and ground state.", "The crystal lies 31 meV per atom above another structure of this formula, one from the Materials Project in space group Pnma."]}, "run_times": {"this_property": ["r²SCAN DFPT Γ-point phonons, permittivity and Born charges with their ground state (14 atoms, 4×4×4 k-mesh, further k-points of its own for the field's response): 21 s on 16 vCPUs (AMD EPYC)."]}}